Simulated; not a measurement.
{"formula": "SnS2", "space_group": "Fd-3m", "property": "surface energy and band edges", "of": {"face": "(1 1 1)", "termination": "half a plane of Sn, with 4 S at 1.53 Å beneath it as cut"}, "method": {"name": "r²SCAN on a slab, with HSE06 for the band edges that are marked so", "program": "dft", "known_error": "In our tests on ten faces, ionisation energies were on average 0.4 eV off in HSE06 and 0.8 in r²SCAN, and up to 1.1 and 1.7 too low (MgO), and seven faces' affinities 0.3 and 0.4 eV off on average, and up to 0.9 and 1.2; the surface energy is untested."}, "notes": ["The band edges are the crystal's own, and leave out the face's states in the gap.", "The cut leaves half of one plane on each side, and a face that ends in a whole plane can have very different values.", "The cut breaks 6.4 Sn–S (2.58 Å) bonds per nm², for the two new faces together.", "The slab is bare and stoichiometric. A learned potential (PET-OMat) chose its cut and starting positions, from which r²SCAN relaxed it, with its middle held. A reconstruction may have been missed.", "The values leave out spin–orbit coupling.", "The remaining notes are on the crystal's structure and ground state.", "The gap in r²SCAN is typically 20 to 30% too narrow, by our tests."], "caution": "Some of these results are doubtful; see the notes after them.", "structure": {"origin_choice": 2, "cell": {"a": 10.44}, "sites": [["Sn", "16c", 0, 0, 0], ["S", "32e", 0.2469, 0.2469, 0.2469]], "relaxed_in": "r²SCAN", "starting_structure": "a calculated one from the Materials Project", "slab": {"atoms": 72, "thickness_A": 18.1, "surface_cell": {"a": 7.38, "b": 12.79, "gamma": 90.0}}}, "values": {"surface_energy_J_per_m2": 0.39, "ionisation_energy_eV": 6.41, "electron_affinity_eV": 4.87, "ionisation_energy_hse06_eV": 6.74, "electron_affinity_hse06_eV": 4.67, "gap_at_face_eV": 1.16, "filled_surface_states_above_valence_top_eV": 0.38, "tensile_surface_stress_averaged_over_directions_N_per_m": 0.3, "outer_atoms_move_out_from_slab_middle_A": {"Sn": 0.04}}, "measured": ["Measured on SnS2 (P-3m1): electron affinity 4.16 eV (single crystal, 300 K, slight surface contamination, possible band bending, XPS and IPES).", "Measured on SnS2 (P-3m1): ionisation energy 6.44 eV (single crystal, 300 K, slight surface contamination, possible band bending, XPS)."], "ground_state": {"method": "r²SCAN", "program": "dft", "energy_above_hull_meV_per_atom": 0, "magnetic_order": "none"}, "notes_on_the_results": {"notes": ["Relaxing forms new S–S bonds of 2.13 Å.", "Another cut of this face, which the learned potential puts about as low or lower, wasn't calculated to the end or failed a check."]}, "run_times": {"this_property": ["The learned potential PET-OMat, first guess at the structure, which DFT may not use (12 atoms): 10 s on 4 vCPUs (AMD EPYC).", "The learned potential PET-OMat, screening and relaxations of candidate slabs, 3 runs (at most 128 atoms): from 49 s (1 face) to 4.6 min (8 faces) on 16 vCPUs, summing to 7.2 min.", "r²SCAN relaxation in a fixed cell, 2 runs (cell with vacuum): 91 s (60 atoms, 4 k-points, 7 steps) and 2.0 min (48 atoms, 6 k-points, 6 steps) on 4 vCPUs.", "r²SCAN single point, 5 runs: from 3 s (12 atoms, 45 k-points) to 5.2 min (48 atoms, 6 k-points, cell with vacuum) on 4 vCPUs, summing to 7.4 min.", "r²SCAN relaxation in a fixed cell, 4 runs (cell with vacuum): from 9 s (36 atoms, 9 k-points, 5 steps) to 2.5 min (96 atoms, 4 k-points, 8 steps) on 16 vCPUs, summing to 3.9 min.", "r²SCAN single point, 6 runs: from 36 s (60 atoms, 2 k-points, cell with vacuum) to 3.1 min (72 atoms, 40 k-points, cell with vacuum) on 16 vCPUs (Intel Xeon), summing to 8.4 min.", "r²SCAN single point, 4 runs (cell with vacuum): from 17 s (24 atoms, 4 k-points) to 42 s (48 atoms, 2 k-points) on 4 vCPUs (Intel Xeon), summing to 2.0 min.", "r²SCAN single point with band energies, 3 runs (cell with vacuum): from 33 s (36 atoms, 9 k-points, bands at 10 k-points) to 4.1 min (96 atoms, 4 k-points, bands at 10 k-points) on 16 vCPUs (Intel Xeon), summing to 7.8 min.", "r²SCAN single point with band energies (12 atoms, 3×3×3 k-mesh, bands at 1 k-point): 6 s on 4 vCPUs (Intel Xeon).", "HSE06 single point, 4 runs: from 7 s (12 atoms, 3×3×3 k-mesh) to 92 s (48 atoms, 2 k-points, cell with vacuum) on 16 vCPUs, summing to 3.3 min.", "HSE06 single point with band energies (12 atoms, 3×3×3 k-mesh, bands at 1 k-point): 12 s on 16 vCPUs (Intel Xeon 6975P-C).", "Together these used 9.1 vCPU-hours.", "These runs were for 4 cuts of its faces together."]}}